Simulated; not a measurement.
{"formula": "BaMnO3", "space_group": "P6_3/mmc", "property": "relaxed structure and ground state", "method": {"name": "vdW-DF-cx", "program": "VASP 6.6.1", "in_general": "The crystal is relaxed with density functional theory in VASP, a plane-wave PAW code, using vdW-DF-cx, a nonlocal van der Waals functional, with spin. DFT starts from a learned potential's guess (PET-MAD or PET-OMat) where that lies near the starting structure, and from the starting structure too where the guess goes far. A few collinear magnetic orders are tried wherever a moment survives, and the relaxation keeps the starting symmetry unless such an order lowers it. All this is at 0 K, for perfectly ordered crystals, without zero-point energy, spin–orbit coupling or a Hubbard U. VASP gives the energies, forces and stresses, and our own optimiser moves the atoms and the cell, with the stress corrected for the finite cutoff.", "caveats": ["This functional's exchange is a GGA's, which makes a magnetic insulator's gap far too narrow, or closes it. In our test rev-vdW-DF2 gave NiCl₂ 1.0 eV, where HSE06 gave 4.2."]}, "notes": ["This functional's exchange is a GGA's, which makes a magnetic insulator's gap far too narrow, or closes it. In our test rev-vdW-DF2 gave NiCl₂ 1.0 eV, where HSE06 gave 4.2."], "values": {"volume_Å3_per_atom": 13.15, "density_g_per_cm3": 6.07, "formation_energy_eV_per_atom": -2.486, "band_gap_eV": 1.72, "least_direct_gap_eV": 1.91, "magnetic_order": "antiferromagnetic", "net_spin_moment_μB_per_formula_unit": 0.0, "largest_atomic_spin_moment_μB": 2.15}, "structure": {"cell": {"a": 5.654, "c": 4.748}, "sites": [["Ba", "2c", "1/3", "2/3", 0.25], ["Mn", "2a", 0, 0, 0], ["O", "6h", 0.8491, 0.6982, 0.25]], "relaxed_in": "vdW-DF-cx", "starting_structure": "a calculated one from the Materials Project", "before_relaxation": {"space_group": "P6_3mc", "cell": {"a": 5.721, "c": 4.882}, "sites": [["Ba", "2b", "1/3", "2/3", 0], ["Mn", "2a", 0, 0, 0.2344], ["O", "6c", 0.1477, 0.8523, 0.4842]]}}, "measured": ["Measured at an unlisted temperature: a = 5.699 Å and c = 4.815 Å (Cussen and Battle, Chemistry of Materials 12, 831, 2000; COD 4002228). The relaxed volume is 2.9% smaller. In the measured cell, the relaxed fractional coordinates put every atom within 0.02 Å of its measured place."], "notes_on_the_results": {"notes": ["Relaxed BaMnO₃: space group P6_3/mmc, 10 atoms in the primitive cell, 13.15 Å³ per atom, 6.07 g/cm³", "The crystal began in space group P6_3mc with 10 atoms in the primitive cell, and ended within 0.03 Å of this higher symmetry.", "Neighbours: Ba has 12 O (6 at 2.83 and 6 at 2.97 Å) [BaO₁₂ anticuboctahedron]. Mn has 6 O at 1.90 Å and 2 Mn at 2.37 Å [MnO₆ octahedron, angles 85 to 95°]. O has 2 Mn at 1.90 Å (78° apart) and 4 Ba (2 at 2.83 and 2 at 2.97 Å). The shortest Ba–Mn distance is 3.47 Å.", "DFT ends in this structure both from the starting structure and from a learned potential's guess.", "Formation energy: −2.486 eV per atom, from bcc Ba (space group Im-3m), antiferromagnetic fcc Mn (space group Fm-3m, not its usual form) and O₂ molecules.", "Magnetism: antiferromagnetic, with no net moment. Spins are opposed in all of the Mn–Mn pairs at 2.37 Å. The spins form alternating (102) layers, 2.1 Å apart. The moments within atomic spheres, whose radii are about 0.4 of each atom's shortest bond and so grow with it, are Mn ±2.15 μB.", "This is the lowest state found from 12 collinear starts. On the structure relaxed from parallel spins, rougher runs with fewer k-points give the states these energies in meV per Mn, by the share of Mn–Mn pairs that are opposed: this order (all at 2.43 Å and 2/3 at 5.64 Å), −253; all at 2.43 Å and none at 5.64 Å, −250; half at 2.43 Å and 2/3 at 5.64 Å, −139; half at 2.43 Å and none at 5.64 Å, −136; parallel, 0. With each relaxed and with the full k-points, this state lies 278 meV per Mn below parallel spins. The list leaves out further states, from −4.9 up. In the list, the state at 0 is a metal.", "Band gap (vdW-DF-cx): 1.72 eV, indirect. The least direct gap is 1.91 eV. That is in the zone of the magnetic cell, which is twice as large as the crystal's primitive cell and folds its bands."]}, "run_times": {"this_calculation": ["The learned potential PET-OMat, first guess at the structure, which DFT may not use (10 atoms): 10 s on 4 vCPUs (Intel Xeon).", "VASP, vdW-DF-cx single point, 10 runs (10 atoms, light settings): from 46 s (150 k-points) to 1.8 min (6×6×6 k-mesh, spin-polarised) on 16 vCPUs, summing to 11 min.", "VASP, vdW-DF-cx single point, 7 runs (20 atoms, spin-polarised, light settings): from 94 s (75 k-points) to 3.8 min (108 k-points) on 32 vCPUs, summing to 21 min.", "The learned potential PET-OMat, finite-difference Hessian to precondition DFT's relaxation, 8 runs: from 7 s (10 atoms) to 12 s (20 atoms) on 4 vCPUs (Intel Xeon), summing to 76 s.", "VASP, vdW-DF-cx relaxation, 5 runs (10 atoms, spin-polarised): from 3.3 min (80 k-points, 3 steps) to 6.2 min (392 k-points, 3 steps) on 16 vCPUs, summing to 25 min.", "VASP, vdW-DF-cx relaxation, 3 runs (20 atoms, spin-polarised): from 7.0 min (24 k-points, 5 steps) to 7.5 min (80 k-points, 3 steps) on 32 vCPUs, summing to 22 min.", "VASP, vdW-DF-cx single point with band energies (20 atoms, 80 k-points, bands at 102 k-points, spin-polarised): 12 min on 32 vCPUs (Intel Xeon).", "Together these used 39 vCPU-hours."]}}